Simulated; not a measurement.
{"formula": "LaInIrO6", "space_group": "P-31c", "property": "magnetocrystalline anisotropy and orbital moments", "method": {"name": "r²SCAN with spin–orbit coupling, in the projected form, by second variation", "program": "dft", "known_error": "Our tests hardly cover such a crystal, and so don't give its error. r²SCAN has no unique form for spins that can tilt. On 60 random magnets with small cells, in the DFT code but with older PAW data and coarser k-meshes, the spin–orbit part in its multicollinear form, which we trust less, differed from the projected form's by a median of 21%, and had the other sign for 6. In the projected form, second variation came within 10% of self-consistent runs for 56 of the 58 of those that had both."}, "notes": ["These values belong to the calculated collinear order, which may well not be the real one, and another order would have others.", "With so heavy an element, second variation can be a third off a self-consistent result.", "With 4d and 5d ions we have set three insulators against measurements, whose sizes are uncertain by a factor of two or three. For SrRu₂O₆ and NaOsO₃ r²SCAN gave the measured easy axis, but a smaller size, by up to about five times, or fifteen with canting left out. For (NH₄)₂ReF₆, with rubidium standing in for its ammonium, it gave about twice the size that a powder's susceptibility suggests, and the other sign.", "The anisotropy is for 0 K, and includes the dipolar energy. We haven't tested the orbital moments against measurements.", "The remaining notes are on the crystal's structure and ground state.", "The magnetic orders were compared without spin–orbit coupling, which is strong on Ir, and can change which is lowest.", "r²SCAN can choose the wrong magnetic order, or give one to a crystal that really has none."], "caution": "The crystal's structure or ground state is in some doubt; see the notes after the results.", "structure": {"cell": {"a": 5.408, "c": 10.142}, "sites": [["La", "2b", 0, 0, 0], ["In", "2c", "1/3", "2/3", 0.25], ["Ir", "2d", "2/3", "1/3", 0.25], ["O", "12i", 0.0323, 0.3807, 0.6421]], "relaxed_in": "r²SCAN", "starting_structure": "a calculated one from the Alexandria database"}, "values": {"anisotropy_constant_MJ_per_m3": 3.86, "anisotropy_energy_meV_per_magnetic_atom": 3.1, "easy_axis": "[102]", "hard_axis": "[120]", "direction_is_clear_of_the_known_error": null, "orbital_moments_μB": {"spins along [102]": {"Ir": -0.025, "O": 0.01}, "spins along [1 0 −0.15]": {"Ir": -0.013, "O": 0.011}}}, "ground_state": {"method": "r²SCAN", "program": "dft", "energy_above_hull_meV_per_atom": 42, "magnetic_order": "antiferromagnetic", "kind_of_order_is_decided_in_this_method": null}, "notes_on_the_results": {"notes": ["In the calculated order, spins are opposed in 2/3 of the Ir–Ir pairs at 5.41 Å and in 1/3 at 5.96 Å. The real crystal's pattern can be another.", "These values may be far off, even in sign, since it is an insulator whose Ir has a d orbital of the minority spin that is 51% full.", "Spin–orbit coupling is added to the collinear state by second variation. In r²SCAN the spin moments within atomic spheres are Ir ±1.14, O ±0.16 μB. Without spin–orbit coupling, and on a rough k-mesh, the gap is about 0.8 eV.", "The easiest direction comes out as [102]. Spins along [1 0 −0.15] cost 3.09 meV per magnetic atom more, and along [120], the hardest, 3.51. The barrier between the first two is K = 3.86 MJ/m³, to within about 0.03 from the k-points and their smearing. The order has less symmetry than the crystal, and this is for the domain whose spins are reversed by the shortest step along [110] and kept by that along a.", "In meV per magnetic atom, the energy along [1 0 −0.15] less that along [102] is made of +3.09 from spin–orbit coupling in second variation and +0.00 from the dipolar fields between the atoms (without a sample's shape). Half the change in each element's spin–orbit energy is La −0.32, In +0.19, Ir +2.45, O +0.07. That splits what two elements cause together equally between them, and would add up to the first part if second order were exact.", "Orbital moments are means over a site's atoms, projected on orthogonalised (Löwdin) atomic orbitals, in second variation, and positive where parallel to the atom's spin.", "The dipolar part is summed over the spin density of the run without spin–orbit coupling. It leaves out each atom's field on itself, taking an atom to be all the points that lie nearest to it.", "In its projected form, r²SCAN sees the spin density only along the direction that is being tested, so a tilt of the spins away from that direction has no exchange field.", "The finest k-mesh has 360 points, with a smearing of 0.05 eV. The directions are compared by their free energies at that smearing. The PAW data and the cutoff, of 627 eV, are the defaults of the DFT code.", "The remaining notes are on the crystal's structure and ground state.", "The magnetic order is undecided, since the states that were compared may fill their orbitals differently.", "Without a U, the gap in r²SCAN of a compound with moments on an open d shell can be several times too narrow.", "Whether the kind of magnetic order is decided isn't given."]}, "run_times": {"this_property": ["r²SCAN single point (36 atoms, 45 k-points, spin-polarised): 26 s on 8 vCPUs (Intel Xeon).", "NumPy and SciPy, dipolar sum over the spin density: 14 s on 8 vCPUs (Intel Xeon).", "r²SCAN single point with force-theorem magnetic anisotropy, continued from the converged state (36 atoms, 45 k-points, 360-point k-mesh for the non-self-consistent bands, spin-polarised): 6.5 min on 8 vCPUs (Intel Xeon).", "Together these used 57 vCPU-minutes."]}}